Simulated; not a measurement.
{"formula": "YTi2O5", "space_group": "Pmmn", "property": "surface energy and band edges", "of": {"face": "(0 2 1)", "termination": "O (out of TiO), with O at 1.02 Å, Ti (out of TiO) at 1.61 Å and O at 1.82 Å beneath it as cut"}, "method": {"name": "r²SCAN on a slab, with HSE06 for the band edges that are marked so", "program": "dft", "known_error": "Magnets with a gap are untested, and on ten faces of other crystals ionisation energies were on average 0.8 eV too low in r²SCAN and 0.4 eV off in HSE06, and up to 1.7 and 1.1 too low."}, "notes": ["The slab was started in the crystal's magnetic order, and no other was tried at the face.", "The band edges given are the crystal's own.", "The surface stress is rough: in our test on one face of a metal, it went from 0.8 to 1.9 N/m with the mesh and the thickness.", "The cut isn't flat, but goes round some atoms.", "The cut breaks 11.1 Y–O (2.41 to 2.44 Å) and 3.7 Ti–O (1.98 Å) bonds per nm², for the two new faces together.", "The slab's atoms weren't shaken in DFT, so any distortion that orders the orbitals at the face may have been missed. In our tests with a U on six faces whose ions have a choice of orbitals, shaking lowered two surface energies, by 12 and 23%.", "The slab is bare and stoichiometric. A learned potential (PET-OMat) chose its cut and starting positions, from which r²SCAN relaxed it, with its middle held. A reconstruction may have been missed.", "The remaining notes are on the crystal's structure and ground state.", "r²SCAN can choose the wrong magnetic order, or give one to a crystal that really has none."], "caution": "Some of these results are doubtful; see the notes after them.", "values": {"surface_energy_J_per_m2": 1.1, "ionisation_energy_eV": 4.84, "electron_affinity_eV": 4.62, "ionisation_energy_hse06_eV": 5.37, "electron_affinity_hse06_eV": 4.65, "work_function_eV": 4.72, "gap_at_face_eV": 0.0, "tensile_surface_stress_averaged_over_directions_N_per_m": 0.3, "outer_atoms_move_out_from_slab_middle_A": {"O": -0.19}}, "structure": {"origin_choice": 2, "cell": {"a": 3.519, "b": 11.743, "c": 4.918}, "sites": [["Y", "2a", 0.25, 0.25, 0.1428], ["Ti", "4e", 0.25, 0.5942, 0.4002], ["O", "2b", 0.25, 0.75, 0.5554], ["O", "4e", 0.25, 0.0801, 0.4276], ["O", "4e", 0.25, 0.6353, 0.0545]], "relaxed_in": "r²SCAN", "starting_structure": "a calculated one from the Alexandria database", "slab": {"atoms": 160, "thickness_A": 18.9, "surface_cell": {"a": 7.04, "b": 15.32, "gamma": 89.6}}}, "ground_state": {"method": "r²SCAN", "program": "dft", "energy_above_hull_meV_per_atom": 74, "magnetic_order": "antiferromagnetic"}, "notes_on_the_results": {"notes": ["The slab has no gap. That may be because its faces have states of their own, but also because its d or f electrons have filled other orbitals than in the crystal, so all its values are doubtful.", "HSE06 was run on a mesh that is coarse for a slab with no gap, so its band edges are less sure.", "In r²SCAN+U (U = 1.4 eV on Ti) the crystal is a metal. Here it's relaxed and cut without the U, which our slabs keep only for closed shells, or for magnets with a clear gap. The slab's d or f electrons may still have settled in other orbitals than the crystal's, which isn't checked directly.", "The remaining notes are on the crystal's structure and ground state.", "In its magnetic order, a distortion strains the crystal by up to 0.5% and shifts atoms by up to 0.05 Å, which is averaged out in the structure that is given.", "In r²SCAN, a gap as narrow as this crystal's is often half the real one, or less."]}, "run_times": {"this_property": ["The learned potential PET-OMat, first guess at the structure, which DFT may not use (32 atoms): 12 s on 4 vCPUs (AMD EPYC).", "The learned potential PET-OMat, screening and relaxations of candidate slabs, 5 runs: from 8 s (at most 96 atoms) to 7.1 min (at most 200 atoms, 6 faces) on 16 vCPUs (AMD EPYC), summing to 17 min.", "r²SCAN relaxation in a fixed cell, 9 runs (spin-polarised, cell with vacuum): from 65 s (32 atoms, 48 k-points, 2 steps) to 34 min (160 atoms, 8 k-points, 16 steps) on 16 vCPUs (AMD EPYC), summing to 78 min.", "r²SCAN relaxation in a fixed cell (160 atoms, 18 k-points, spin-polarised, cell with vacuum, 5 steps): 8.1 min on 32 vCPUs (AMD EPYC).", "r²SCAN single point, 12 runs (spin-polarised): from 19 s (32 atoms, 15 k-points, cell with vacuum) to 16 min (160 atoms, 32 k-points, cell with vacuum) on 16 vCPUs (AMD EPYC), summing to 43 min.", "r²SCAN single point (192 atoms, 25 k-points, spin-polarised, cell with vacuum): 11 min on 32 vCPUs (Intel Xeon).", "r²SCAN single point with band energies, 3 runs (spin-polarised): from 11 s (32 atoms, 24 k-points, bands at 1 k-point) to 4.7 min (64 atoms, 88 k-points, bands at 29 k-points, cell with vacuum) on 16 vCPUs (AMD EPYC), summing to 5.1 min.", "HSE06 single point with band energies, 3 runs (32 atoms, 24 k-points, spin-polarised): from 72 s to 2.2 min (both of those: bands at 6 k-points) on 16 vCPUs (AMD EPYC), summing to 4.9 min.", "PBEsol+U single point, 2 runs (32 atoms, 6 k-points, spin-polarised): 12 to 13 s each on 4 vCPUs (AMD EPYC).", "PBEsol+U search for the lowest filling of the orbitals (32 atoms, 6 k-points, spin-polarised, light settings): 3.5 min on 4 vCPUs (AMD EPYC).", "HSE06 single point (32 atoms, 15 k-points, spin-polarised, cell with vacuum): 8.7 min on 16 vCPUs (AMD EPYC).", "HSE06 single point, 2 runs (spin-polarised, cell with vacuum): 8.7 min (96 atoms, 6 k-points) and 40 min (128 atoms, 4 k-points) on 32 vCPUs.", "Together these used 78 vCPU-hours.", "These runs were for 3 cuts of its faces together."]}}